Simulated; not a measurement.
{"formula": "AgGaSe2", "space_group": "I-42d", "property": "the elastic constants, and the bulk, shear and Young's moduli", "method": {"name": "small strains, starting from the crystal as relaxed in PBE+D3", "program": "our DFT code", "run_in": "PBE+D3", "as_run": ["Our DFT code strained the relaxed crystal, in PBE+D3."], "in_general": "The cell is strained slightly along each independent direction, its atoms are relaxed, and the elastic constants are read from the stresses, in the ground state's own method and magnetic order. The moduli are Hill's means for a dense polycrystal at 0 K. They say how a perfect crystal gives at first, and nothing of when it yields or breaks. Our DFT code, VASP or ABINIT gives the forces and stresses, and our own scripts fit the constants to them. Outside our DFT code they also relax the atoms, and they correct VASP's stress for its cutoff."}, "notes": ["Our DFT code strained the relaxed crystal, in PBE+D3."], "values": {"bulk_modulus_in_GPa": 56, "shear_modulus_in_GPa": 15, "Young's_modulus_in_GPa": 40}, "structure": {"cell": {"a": 5.98, "c": 11.033}, "sites": [["Ag", "4a", 0, 0, 0], ["Ga", "4b", 0, 0, 0.5], ["Se", "8d", 0.2776, 0.25, 0.125]], "relaxed_in": "PBE+D3", "starting_structure": "a measured one from the Crystallography Open Database"}, "notes_on_the_results": {"notes": ["Elastic constants in GPa (atoms relaxed under strains of about 1%, x along a and y in the plane of a and b): C₁₁ = 73.2, C₁₂ = 48.3, C₁₃ = 49.0, C₃₃ = 64.6, C₄₄ = 14.7, C₆₆ = 26.1.", "A polycrystal, by Hill's mean: bulk modulus 55.8 GPa, shear modulus 14.5 GPa, Young's modulus 40.1 GPa, Poisson's ratio 0.38."]}, "run_times": {"this_calculation": ["Our DFT code, PBE+D3 relaxation in a fixed cell for the elastic constants, 5 runs (8 atoms, 12×12×12 k-mesh): from 47 s (2 steps) to 3.2 min (8 steps) on 16 vCPUs, summing to 8.8 min.", "Our DFT code, PBE+D3 single point for the elastic constants (8 atoms, 12×12×12 k-mesh): 32 s on 4 vCPUs (Intel Xeon).", "Together these used 2.4 vCPU-hours."]}}